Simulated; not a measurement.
{"formula": "LaPtGa6", "space_group": "P4/mmm", "property": "optical response and colour of a metal", "method": {"name": "r²SCAN", "program": "dft", "known_error": "In our tests on 21 metals, its reflectance near 633 nm missed the measured one by 4 percentage points in the median, but by 19 to 28 in copper, TiN and AuAl₂, and in an earlier test by 38 in VN."}, "notes": ["The spectrum is that of independent particles, without local fields or spin–orbit coupling. The free electrons' damping isn't calculated, but taken as 0.1 eV. The transitions between bands are smeared by 0.1 eV, and their lifetimes, which would smooth peaks and dips, are left out.", "A reflectance is a flat surface's at normal incidence, and the colour is that of its mirror reflection in daylight. They and ε are means over polarisations. The film is free-standing and has that mean ε, and the sunlight is AM1.5G. The sphere is far smaller than the wavelength, and a value for a range is a mean over photon energy. The dip is the lowest clear local minimum from 390 to 750 nm, and its place is only rough.", "r²SCAN misplaces the f levels of La, so the transitions from or to them are unreliable.", "The lowest plasmon is taken as the first energy at which ε₁ rises through zero with an ε₂ under 2, or under 5 if that zero is sharp. The strongest peak of energy loss can lie far higher. Over 8 eV ε₁ often grazes zero, so the plasmon can be many eV wide, and another zero could have counted. Its energy hasn't been tested against measurement."], "values": {"unscreened_plasma_energy_of_free_electrons_eV": 4.76, "least_unscreened_plasma_energy_over_polarisations_eV": 3.72, "polarisation_of_plasmon_and_onset": "across c", "lowest_plasmon_eV": 14.11, "interband_onset_eV": null, "reflectance_percent": {"450 nm": 55, "550 nm": 56, "633 nm": 56, "650 nm": 55}, "permittivity_at_633_nm": {"ε1": 1.7, "ε2": 24}, "dip_in_reflectance": {"wavelength_nm": 670, "reflectance_percent": 54}, "interband_ε2": {"0.5 eV": 67, "0.75 eV": 44, "1 eV": 35, "1.25 eV": 31, "1.5 eV": 24, "2 eV": 24, "3 eV": 21, "5 eV": 7.0}, "colour_CIELAB": {"L*": 80, "a*": 0, "b*": 1, "C*": 1}, "sunlight_absorbed_by_an_opaque_piece_percent": 38, "daylight_through_a_10_nm_film_percent": 19, "width_of_hyperbolic_range_eV": 0.0, "absorption_of_a_small_sphere_in_water_um2_per_um3": {"400 to 700 nm": 12, "700 to 1350 nm": 5.0}, "mean_interband_ε2_from_800_to_2500_nm": 38}, "structure": {"cell": {"a": 4.373, "c": 7.955}, "sites": [["La", "1a", 0, 0, 0], ["Pt", "1b", 0, 0, 0.5], ["Ga", "2h", 0.5, 0.5, 0.1521], ["Ga", "4i", 0, 0.5, 0.3294]], "relaxed_in": "r²SCAN", "starting_structure": "a calculated one from the Alexandria database"}, "ground_state": {"method": "r²SCAN", "program": "dft", "energy_above_hull_meV_per_atom": 0, "magnetic_order": "none"}, "notes_on_the_results": {"notes": ["The free electrons' plasma energy is 4.76 eV (5.2 across c and 3.7 along c). The plasmon is given for light polarised across c, where the crystal conducts best. That polarisation's ε₁ first rises through zero at 1.84 eV, but with an ε₂ of 21 that is too damped to count as a plasmon. The lowest zero that is sharp, or has little loss, is the plasmon at 14.11 eV.", "For light polarised across c, the ε₂ of the transitions between bands is already over 1 at 0.3 eV, the lowest energy that is looked at, so no onset is given. A clear window, in which it stays under 1 just above the plasmon, is looked for only where the plasmon lies under 5 eV.", "The absorption of a small sphere of it in water has no strong, clear peak between 0.5 and 5 eV, but rises to 72 μm² per μm³ by 5 eV. The sphere's plasmon needs ε₁ near −3.5 and a small ε₂.", "From 1.04 eV to 1.83 eV, ε₁ is negative for one polarisation and positive for another, and that is the widest of several such stretches. But to count as hyperbolic it has to be larger in size than ε₂ in both, and no such range is 0.05 eV wide. Within that stretch it comes nearest at 1.67 eV, where ε is −5.3 + 20i across c and 6.0 + 24i along c."]}, "run_times": {"this_property": ["r²SCAN single point with independent-particle optics (8 atoms, 384 k-points, 62 empty bands, k·p interpolation between the k-points): 17 min on 4 vCPUs (AMD EPYC)."]}}